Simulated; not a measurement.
{"formula": "BiNpO4(OH)2", "space_group": "P-1", "property": "effective masses", "method": {"name": "r²SCAN without spin–orbit coupling or phonons, as the bare bands' conductivity masses, averaged over each edge's carriers at 300 K", "program": "The DFT code and BoltzTraP2 26.3.1"}, "notes": ["A carrier's mass is the harmonic mean over directions.", "The distance to the next band is the least at one k-point, among the states within 0.1 eV of the edge.", "Values are capped at 50 mₑ. A heavier mass is only rough, and the interpolation's noise can make it far too light.", "In reality an actinide's 5f bands are much changed by spin–orbit coupling and by correlation, which are left out, so the figures for any edge that is made of them are only a rough guide.", "Coordinates of k are in the reciprocal axes of the conventional cell.", "The remaining notes are on the crystal's structure and ground state.", "Where empty 5f levels set the gap, that in r²SCAN can be far narrower than a hybrid functional's, and we haven't tested it against measurement.", "With spin–orbit coupling a gap in r²SCAN is usually too narrow, so it needn't be nearer the real one than the gap without."], "caution": "Some of these results are doubtful; see the notes after them.", "structure": {"cell": {"a": 5.141, "b": 5.314, "c": 5.985, "alpha": 63.56, "beta": 68.2, "gamma": 64.37}, "sites": [["Bi", "1a", 0, 0, 0], ["Np", "1h", 0.5, 0.5, 0.5], ["O", "2i", 0.0842, 0.7395, 0.7409], ["O", "2i", 0.2735, 0.5634, 0.2781], ["O", "2i", 0.4172, 0.1382, 0.7213], ["H", "2i", 0.0988, 0.2624, 0.2697]], "relaxed_in": "r²SCAN", "starting_structure": "a calculated one from the Alexandria database"}, "values": {"electron_mass_mₑ": "over 50", "electron_masses_by_direction_mₑ": {"at 13° from a": "over 50", "at 12° from b": "over 50", "normal to the ab plane": "over 50"}, "electron_density_of_states_mass_mₑ": "over 50", "conduction_bottom_at": "zone-boundary point k = (0.5, 0.5, 0)", "distance_to_the_next_conduction_band_eV": 0.43, "hole_mass_mₑ": 1.7, "hole_masses_by_direction_mₑ": {"at 17° from [01−1]": 1.0, "at 16° from [1−1−1]": 1.7, "at 17° from a": 6.4}, "hole_density_of_states_mass_mₑ": 2.1, "effective_density_of_valence_states_at_300_K_per_cm3": 7.6e+19, "valence_top_at": "zone-boundary point k = (0.5, 0.5, 0.5)", "distance_to_the_next_valence_band_eV": 0.72}, "ground_state": {"method": "r²SCAN", "program": "dft", "energy_above_hull_meV_per_atom": 75, "magnetic_order": "none"}, "notes_on_the_results": {"notes": ["The conduction band comes within 0.02 eV of its bottom at the zone-boundary point k = (0.5, 0.5, 0.5) too.", "Electrons, whose edge lies at the zone-boundary point k = (0.5, 0.5, 0): 270 mₑ at 13° from a, 290 at 12° from b and 6400 normal to the ab plane, with a harmonic mean of 410. Their band comes within 0.02 eV of that edge at the zone-boundary point k = (0.5, 0.5, 0.5), where the gap counts as direct. Their density-of-states mass, with all bands and valleys, is 57 mₑ. At the edge's own wavevector, the next band lies 0.62 eV higher. Among the states within 0.1 eV of the edge, that vertical distance falls to about 0.43 eV.", "The gap of these bands, 0.90 eV, is well under HSE06's with spin–orbit coupling, 2.04, so their edges may be other states than the real ones, or have other shapes."], "on_the_method": {"known_error": "We have no test on bands as narrow as its electrons', whose masses depend strongly on the functional, and whose real carriers often hop as small polarons."}}, "run_times": {"this_property": ["r²SCAN single point with band energies, 5 runs (10 atoms, 180 k-points): from 5 s (bands at 270 k-points) to 18 s (bands at 218 k-points) on 16 vCPUs, summing to 64 s.", "BoltzTraP2, band interpolation and Boltzmann transport (10 atoms, 3 bands, 745 irreducible k-points): 21 s on 4 vCPUs (AMD EPYC).", "Together these used 18 vCPU-minutes."]}}